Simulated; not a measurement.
{"formula": "LaIrPH", "space_group": "P4/nmm", "property": "relaxed structure and formation energy", "method": {"name": "r²SCAN", "program": "dft", "known_error": "On compounds other than oxides and halides in our tests, it missed measured formation enthalpies by 0.06 eV per atom and volumes by 1.6% on average. Its competing phases and elements may have used any of our builds. Put on one zero, their energies agreed within 0.13 meV per atom in nine of ten, but about one magnetic run in fifty ended in another state."}, "notes": ["A learned potential took the relaxation's first steps, and DFT finished it. No distortion of lower symmetry was looked for, except any that an order of spins or orbitals brings, so the crystal may be unstable against one.", "The values with spin–orbit coupling rest on a further run, with no atom moved. All the others leave it out.", "The hull is built from a list of measured and predicted phases of these elements, in the same method. Most of those were relaxed by a learned potential and then loosely by DFT, which in a few left the potential's cell as it was.", "In our tests the cohesive energies of 22 transition metals missed by 0.4 eV per atom on average, and a compound carries its elements' errors in proportion.", "The states at the Fermi level are averaged over about 0.1 eV.", "The formation energy leaves out zero-point energy, which matters with so much hydrogen.", "The formation energy is relative to double hcp La, fcc Ir, black P (measured enthalpies usually start from red P or else from white P, which lies higher) and H₂ molecules.", "Our list of phases has no other structure of this formula, so none was compared."], "structure": {"origin_choice": 2, "cell": {"a": 3.953, "c": 8.416}, "sites": [["La", "2c", 0.25, 0.25, 0.3205], ["Ir", "2a", 0.75, 0.25, 0], ["P", "2c", 0.25, 0.25, 0.8403], ["H", "2b", 0.75, 0.25, 0.5]], "relaxed_in": "r²SCAN", "before_relaxation": {"source": "a calculated one, made by putting other elements into a structure from the Materials Project or the Crystallography Open Database and relaxing it with the learned potential PET-OMat", "space_group": "P4/nmm", "origin_choice": 2, "cell": {"a": 3.985, "c": 8.278}, "sites": [["La", "2c", 0.25, 0.25, 0.3231], ["Ir", "2a", 0.75, 0.25, 0], ["P", "2c", 0.25, 0.25, 0.8347], ["H", "2b", 0.75, 0.25, 0.5]]}}, "values": {"formation_energy_eV_per_atom": -1.051, "energy_above_hull_meV_per_atom": 57, "cohesive_energy_eV_per_atom": 5.25, "band_gap_eV": 0.0, "states_at_fermi_level_per_eV_per_atom": 0.2, "unenhanced_sommerfeld_coefficient_mJ_per_K2_per_mol_of_atoms": 0.47, "density_g_per_cm3": 9.17, "volume_Å3_per_atom": 16.44, "magnetic_order": "none", "formation_energy_with_spin_orbit_eV_per_atom": -1.042, "band_gap_with_spin_orbit_eV": 0.0, "states_at_fermi_level_with_spin_orbit_per_eV_per_atom": 0.18, "dimensions_of_bonding": 3, "is_polar": false, "nearest_neighbours_Å": {"Ir–P": 2.39, "La–H": 2.49}, "neighbours": {"La": "4 H at 2.49 Å, 4 P at 3.11 Å, 4 Ir at 3.34 Å and 4 La at 3.95 Å [LaH₄P₄ square antiprism]", "Ir": "4 P at 2.39 Å, 4 Ir at 2.80 Å and 4 La at 3.34 Å [IrP₄ tetrahedron]", "P": "4 Ir at 2.39 Å and 4 La at 3.11 Å", "H": "4 La at 2.49 Å"}, "lowest_mixture_of_other_formulas": [{"formula": "LaIrH6", "space_group": "R-3m", "share_of_atoms": 0.333, "formation_energy_eV_per_atom": -0.611, "structure_is_from": "Alexandria"}, {"formula": "LaIrP", "space_group": "P2_13", "share_of_atoms": 0.292, "formation_energy_eV_per_atom": -1.361, "structure_is_from": "Alexandria"}, {"formula": "La4Ir8P7", "space_group": "P2_1/m", "share_of_atoms": 0.264, "formation_energy_eV_per_atom": -1.154, "structure_is_by_analogy": true}, {"formula": "LaP", "space_group": "Fm-3m", "share_of_atoms": 0.111, "formation_energy_eV_per_atom": -1.823, "structure_is_from": "the Materials Project"}], "energy_above_that_mixture_meV_per_atom": 57}, "notes_on_the_results": {"notes": ["Through its 4 P and 4 H, La shares faces with 4 La, edges with 4 La and 4 Ir, and corners with 4 La and 8 Ir. Through its 4 P, Ir shares edges with 4 La and 4 Ir, and corners with 8 La and 4 Ir (Ir–P–Ir 112°).", "No lower state came from starting with parallel spins.", "Its electrons could fill whole bands, but these overlap the next by at least 0.84 eV."]}, "run_times": {"relaxation_and_ground_state": ["r²SCAN single point, 5 runs (8 atoms): from 10 s (294 k-points, light settings) to 18 s (648 k-points) on 4 vCPUs (Intel Xeon), summing to 73 s.", "r²SCAN relaxation (8 atoms, 294 k-points, 7 steps): 24 s on 4 vCPUs (Intel Xeon).", "r²SCAN single point with band energies (8 atoms, 384 k-points, bands at 164 k-points): 21 s on 4 vCPUs (Intel Xeon).", "r²SCAN single point with density of states (8 atoms, 144 k-points, 1,152-point k-mesh for the density of states): 13 s on 4 vCPUs (Intel Xeon).", "r²SCAN+SOC single point with density of states (8 atoms, 144 k-points, 1,152-point k-mesh for the density of states): 17 s on 16 vCPUs (Intel Xeon).", "Together these used 13 vCPU-minutes."]}}